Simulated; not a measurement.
{"formula": "YInGeS4", "space_group": "P2_1", "property": "band gap", "method": {"name": "HSE06, without phonons or spin–orbit coupling, but for the values that name the coupling", "program": "dft", "known_error": "In our tests on 150 semiconductors to which it gave 1 to 4 eV, HSE06 missed the measured gap by 0.3 eV on average, and was up to about 1 eV too narrow in ionic ones."}, "notes": ["HSE06's band edges were sought on its k-mesh, at points where the ground state's bands lie at or near their edges, and where its own levels pointed to a narrower gap. So a place that symmetry doesn't fix is usually taken from those bands, and is only rough.", "Coordinates of k are in the reciprocal axes of the conventional cell."], "values": {"band_gap_eV": 2.15, "gap_type": "indirect", "valence_top_at": "near k = (0, 0.25, 0.5)", "conduction_bottom_at": "near k = (0.08, 0, −0.42)", "least_direct_gap_eV": 2.19, "least_direct_gap_at": "zone-boundary point k = (0, 0, 0.5)", "band_gap_with_spin_orbit_eV": 2.14}, "structure": {"cell": {"a": 6.434, "b": 6.637, "c": 8.433, "beta": 108.14}, "sites": [["Y", "2a", 0.2287, 0, 0.0527], ["In", "2a", 0.2756, -0.03, 0.5702], ["Ge", "2a", 0.2192, 0.5314, 0.8194], ["S", "2a", 0.0109, 0.2612, 0.7916], ["S", "2a", 0.0276, 0.275, 0.224], ["S", "2a", 0.424, 0.5431, 0.6539], ["S", "2a", 0.4347, 0.5927, 0.0781]], "relaxed_in": "r²SCAN+rVV10", "starting_structure": "a calculated one from the Open Quantum Materials Database"}, "ground_state": {"method": "r²SCAN+rVV10", "program": "dft", "energy_above_hull_meV_per_atom": 113, "band_gap_eV": 1.64, "magnetic_order": "none"}, "notes_on_the_results": {"notes": ["At their nearest, the two edges' k-points lie 0.27 Å⁻¹ apart.", "The gap with spin–orbit coupling is HSE06's, less the 0.01 eV that the coupling takes from the gap in r²SCAN on this structure."]}, "run_times": {"this_property": ["HSE06 single point with band energies (14 atoms, 30 k-points, bands at 6 k-points): 24 s on 16 vCPUs (AMD EPYC).", "r²SCAN single point (14 atoms, 30 k-points): 10 s on 4 vCPUs (AMD EPYC).", "r²SCAN single point (14 atoms, 120 k-points): 11 s on 16 vCPUs (AMD EPYC).", "r²SCAN single point with band energies, 2 runs (14 atoms, 30 k-points): 11 s (bands at 45 k-points) and 14 s (bands at 76 k-points) on 16 vCPUs (AMD EPYC).", "r²SCAN single point with band energies (14 atoms, 30 k-points, bands at 20 k-points): 18 s on 4 vCPUs (AMD EPYC).", "r²SCAN+SOC single point with band energies (14 atoms, 30 k-points, with a search for the band edges over many further k-points): 57 s on 16 vCPUs (AMD EPYC).", "Together these used 33 vCPU-minutes.", "Of these, the runs added for a study of the band edges with spin–orbit coupling (methods run: r²SCAN, r²SCAN+SOC) used 27 vCPU-minutes.", "A calculation may also rest on runs that weren't added for it."]}}